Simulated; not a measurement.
{"formula": "SrO2", "space_group": "I4/mmm", "property": "relaxed structure and ground state", "method": {"name": "PBE+D3", "program": "dft", "in_general": "The crystal is relaxed with density functional theory in a plane-wave PAW code, using PBE+D3, with spin. That is PBE, a GGA functional, with the D3(BJ) correction for dispersion forces. DFT starts from a learned potential's guess (PET-MAD or PET-OMat) where that lies near the starting structure, and from the starting structure too where the guess goes far. A few collinear magnetic orders are tried wherever a moment survives, and the relaxation keeps the starting symmetry unless such an order lowers it. All this is at 0 K, for perfectly ordered crystals, without zero-point energy, spin–orbit coupling or a Hubbard U."}, "values": {"volume_Å3_per_atom": 14.01, "density_g_per_cm3": 4.73, "formation_energy_eV_per_atom": -1.991, "band_gap_eV": 3.03, "least_direct_gap_eV": 3.03, "magnetic_order": "none"}, "structure": {"cell": {"a": 3.54, "c": 6.707}, "sites": [["Sr", "2a", 0, 0, 0], ["O", "4e", 0, 0, 0.3884]], "relaxed_in": "PBE+D3", "starting_structure": "a measured one from the Crystallography Open Database", "before_relaxation": {"space_group": "I4/mmm", "cell": {"a": 3.55, "c": 6.55}, "sites": [["Sr", "2a", 0, 0, 0], ["O", "4e", 0, 0, 0.397]]}}, "measured": ["Measured at an unlisted temperature: a = 3.550 Å and c = 6.550 Å (Zeitschrift für Kristallographie 92, 344, 1935; COD 1010114). Cells that old were often given in kX units, and so may be 0.2% too short. The relaxed volume is 1.8% larger. In the measured cell, the relaxed fractional coordinates put every atom within 0.06 Å of its measured place."], "notes_on_the_results": {"notes": ["Relaxed SrO₂: space group I4/mmm, 3 atoms in the primitive cell, 14.01 Å³ per atom, 4.73 g/cm³", "Neighbours: Sr has 10 O (2 at 2.60 and 8 at 2.61 Å). O has 1 O at 1.50 Å and 5 Sr (1 at 2.60 and 4 at 2.61 Å). The shortest Sr–Sr distance is 3.54 Å.", "Formation energy: −1.991 eV per atom, from fcc Sr (space group Fm-3m) and O₂ molecules.", "Magnetism: no moments survive from a start with parallel spins.", "Band gap (PBE+D3): 3.03 eV, direct, at the zone-boundary point k = (0, 0, 1). Here k is in the reciprocal axes of the conventional cell."]}, "run_times": {"this_calculation": ["PBE+D3 single point, 2 runs (3 atoms): 4 s (864 k-points) and 5 s (200 k-points, spin-polarised) on 4 vCPUs (AMD EPYC).", "PBE+D3 relaxation (3 atoms, 200 k-points, 5 steps): 5 s on 4 vCPUs (AMD EPYC).", "PBE+D3 single point with band energies, 3 runs (3 atoms, 200 k-points): from 3 s (bands at 21 k-points) to 5 s (bands at 114 k-points) on 4 vCPUs (AMD EPYC), summing to 11 s.", "s-dftd3, D3 dispersion energies at several volumes (3 atoms): 2 s on 4 vCPUs (AMD EPYC).", "Together these used 1.8 vCPU-minutes."]}}